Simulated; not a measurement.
{"formula": "MgCdTe2", "space_group": "Pmc2_1", "property": "band gap under pressure", "method": {"name": "r²SCAN+rVV10, from cells of slightly less and more volume with the shape and atoms relaxed, at 0 K", "program": "dft", "known_error": "In our tests of r²SCAN on nine mostly stiff crystals without moments, the gap's dE/d ln V was on average 1.0 eV from the measured one and its dE/dP 7 meV per GPa, though a soft crystal's error per GPa can be many times that."}, "notes": ["The slopes leave out spin–orbit coupling, which can change them.", "The remaining notes are on the crystal's structure and ground state.", "The gap in r²SCAN+rVV10 is typically 20 to 30% too narrow, by our tests.", "With spin–orbit coupling a gap in r²SCAN+rVV10 is usually too narrow, so it needn't be nearer the real one than the gap without."], "values": {"gap_slope_with_pressure_meV_per_GPa": 88.3, "gap_slope_with_log_volume_eV": -3.56, "least_direct_gap_slope_with_log_volume_eV": -3.56, "hydrostatic_bulk_modulus_GPa": 40.3}, "structure": {"cell": {"a": 4.588, "b": 7.908, "c": 7.498}, "sites": [["Mg", "2a", 0, 0.1665, 0], ["Cd", "2b", 0.5, 0.3332, 0.4986], ["Te", "2a", 0, 0.1639, 0.6283], ["Te", "2b", 0.5, 0.3293, 0.1211]], "relaxed_in": "r²SCAN+rVV10", "starting_structure": "a calculated one from the Alexandria database"}, "ground_state": {"method": "r²SCAN+rVV10", "program": "dft", "energy_above_hull_meV_per_atom": 4, "band_gap_eV": 2.07, "band_gap_with_spin_orbit_eV": 1.82, "magnetic_order": "none"}, "notes_on_the_results": {"notes": ["With 2% less and more volume (steps of 0.02 in ln V), and the shape and atoms relaxed, the pressure changes by +0.84 and −0.77 GPa, which is a bulk modulus of 40.3 GPa. Each 1% of volume changes a by 0.34%, b by 0.35% and c by 0.31%.", "The r²SCAN+rVV10 gap changes by +71 meV when squeezed and by −71 meV when stretched, so dE/d ln V is −3.56 eV and dE/dP is 88.3 meV per GPa.", "The gap stays direct, so the least direct gap has nearly the same slope."]}, "run_times": {"this_property": ["r²SCAN+rVV10 relaxation in a fixed cell, 6 runs (8 atoms, 144 k-points): from 13 s (1 step) to 20 s (4 steps) on 16 vCPUs (AMD EPYC), summing to 98 s.", "r²SCAN+rVV10 single point with band energies, 3 runs (8 atoms, 45 k-points, bands at 47 k-points): 21 s each on 4 vCPUs (AMD EPYC), summing to 63 s.", "Together these used 30 vCPU-minutes."]}}